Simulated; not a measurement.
{"film": "amorphous In–Si oxide (In:Si = 14:1)", "defect": "a proton", "series": "Protons in whole cells of amorphous oxides, from film to film", "method": "Plane-wave PAW DFT in our DFT code, at the one k-point (¼, ¼, ¼) and at the film's own fixed lattice. r²SCAN found the structures, with the middle of a smooth cutoff at 330 eV in the searches and then at 540 eV. HSE06, DD-PBE0 and HISS are single points at those structures, at 510 eV. DD-PBE0 has 1/ε∞ = 0.252 of exact exchange, by the film's calculated ε∞, and HISS is a double range-separated hybrid. An even number of electrons was relaxed without spin, and then tested for a lower magnetic state in r²SCAN, but not in the hybrids. \"HSE06, relaxed\" has each structure converged again in HSE06. The search alone was at the k-point (½, ½, ½). A site is named by the metals about its O in the perfect film. The proton was relaxed from three starts on every O, and from more on the lower ones, with no anneal of the film. The hydride was relaxed in holes throughout the cell, and again about the lowest. A minimum or a hop wasn't kept if its atoms that move over 0.5 Å are 20 or more, and form a chain across the cell, and so join their own images. A glass can relax for good when it's disturbed. So at low or limiting minima the defect was undone and the film relaxed, and any gain of over 0.05 eV was added back there, and at each minimum that is nearer to that film than to the first. That test can miss a gain, so a low site may still owe some of its depth to one. It can also find a gain that a form hadn't taken, which puts that form too high. At −1, H was also searched throughout the cell as a hydroxyl beside two electrons that metals trap, mostly by drawing two metals together as the O between them made way, or by making room for a lone pair on any Sn, Sb or Ge. That search was at (¼, ¼, ¼), and passed over any form whose undoing left the glass itself lower. Each such form has its own correction for images. It had no hops, so how fast it arises is unknown. The table's energies are r²SCAN single points at 540 eV on the search's structures. An O's lowest minimum may also be one that the search for hops came upon, and the low sites were searched hardest. The cell's lowest were relaxed again at 540 eV. A formation energy has the Fermi level at the same method's conduction edge, with the atoms at rest, counts O from ½O₂ and H from ½H₂, and has Kumagai and Oba's correction for a charge's images, as the mean over the cell's converged structures at that charge. The level is the Fermi level at which the lowest forms that were found at the two charges tie, wherever they lie in the cell. It's counted from that edge, so one in the gap is negative. Lengths, charges and harmonic wavenumbers are r²SCAN's. A metal counts as bonded to O and to H within 2.65 and 2.45 Å for In and 2.15 and 1.95 Å for Si. A bond to O is broken or made if it passes that by 0.15 Å on both sides.", "film's_making": "The film is modelled by 6 cubic and periodic cells of 152 atoms, with no surface and no hydrogen of their own. They're fully oxidised (In at +3, Si at +4), so no cation dopes them, and they have no carriers. A learned potential cooled each from a melt, at 30 K/ps from 1,900 to 700 K, at no pressure. Its cations began mixed at random, and cells so small can't show whether they would separate. 1 more of this film's cells was dropped for beginning to crystallise. r²SCAN relaxed the cells to zero pressure, though a cube keeps a shear stress, mostly of 1 to 2 GPa, and aged them: it put a vacancy (neutral, and +2) or a proton at each O, or a hydride beside each metal atom, relaxed, undid that and relaxed again, and kept forms that were over 0.04 eV lower with no O–O or metal–metal bond. A wider search can still find lower ones. A sputtered or ALD film isn't made so, and its structure may differ.", "known_errors": "The following tests are of the same methods in amorphous In–Ga–Zn oxides, and not in this film. In six cells of different compositions, r²SCAN's search for the proton went on with more starts at every O and about 70% more hops, which lowered the lowest site in one, by 0.06 eV. An anneal by a learned potential, of 32 ps at up to 900 K, then led to a deeper site in two, by 0.12 and 0.18 eV (9 and 15% of the long-range barrier), or in all six, by up to 0.5, if changes that span the cell count. None of those cells was of lowered density. Some of a site's depth in a hybrid may be a gain of the film's that r²SCAN lacks. The remaining tests were of defects at single sites in such films. Forms in five compositions were relaxed again in cells eight times as large, in r²SCAN at the lower cutoff and with no new search. Some bare vacancies then gave their electrons to the band, and fell by 0.4 to 1.5 eV (30% of r²SCAN's gap or more), so the small cell can hold forms that a film wouldn't. They were all three neutral ones whose filled level lay within 0.3 eV of the conduction edge, three of 13 from there to 0.7, and seven of nine at +1 within 0.6, but none of 13 deeper forms. With electrons kept at the defect, 39 levels moved by 0.05 eV (root mean square; 4% of that gap), and 81 formation energies by 0.06, but 20 others, in which more than five atoms move over 0.5 Å, by 0.18 (15%). At the same structures, 16 r²SCAN levels differed in VASP by 0.04 eV, and 40 formation energies by 0.07 (root mean squares; 3 and 5% of the gap). From each method's conduction edge, 29 levels lay on average 0.57 eV higher in r²SCAN than in the RPA with G₀W₀'s edge, and 0.40 higher in HSE06 (19 and 14% of G₀W₀'s gap). DD-PBE0's and HISS's differed from the RPA's by 2 and 5% of it (root mean squares), though their gaps are 17% wider. Those tests were made before the hydroxyl was searched at −1. With about twice the starts its energy stayed within 0.05 eV at 17 of 24 sites, fell at six, by up to 0.3 eV (about 25% of r²SCAN's gap), and rose at one, by 0.4. A site then also starts from the whole cell's other minima, which lowered about one in eight, by a median of 0.3 eV and up to 1.2. Others may be missed by as much. In cells eight times as large, 20 forms with two electrons trapped beside one H were relaxed again too. Five of the nine whose filled level lay over r²SCAN's conduction edge or within 0.3 eV of it gave them to the band, but none of 11 deeper ones. With their electrons kept, their levels moved by 0.05 eV (root mean square; 3% of r²SCAN's gap). With the hydroxyl, 13 r²SCAN levels differed in VASP by 0.02 eV (2% of the gap), and 11 lay on average 0.57 eV over the RPA's, HSE06's 0.36 over, DD-PBE0's 0.04 under and HISS's 0.06 over (19, 12, 1 and 2% of G₀W₀'s gap). The correction for images puts its whole charge at the H, which by a model of two point charges lowers its level by about 0.02 eV.", "lab_check": "Nothing that this method gives for defects in this film has been checked against measurements. Against six measured amorphous oxides with Sn or Mg, HSE06's gaps were on average 31% too narrow, and HISS's and DD-PBE0's 12 and 15% off (root mean squares). What follows is of the same method in oxides of In, Ga and Zn alone. We found no measured thermodynamic level or formation energy of this defect in an amorphous film, so those and their trends with composition are unchecked. r²SCAN and HSE06 make H a shallow donor in crystalline ZnO, In₂O₃ and β-Ga₂O₃, as H or muonium is observed to be, while DD-PBE0 and HISS put its (+1/−1) level 0.3 eV under β-Ga₂O₃'s conduction edge. In dense amorphous InGaZnO₄ each method makes the lowest H⁺ stabler than the lowest H⁻ up to the conduction edge, in all eight cells, and in HSE06 no neutral atom was stable at any of 58 sites, as measured carriers and muons imply. A hydroxyl beside two trapped electrons, which was searched after that check, is stabler than the cell's lowest H⁺ at the edge in one of them in DD-PBE0 and HISS, and in none in r²SCAN or HSE06. With no bar set, H⁻'s filled level there (at the 50 or so sites where it stood out from the valence band) was on average 27% shallower in HSE06 than a measured state that grows with H but may be OH's, and 3 to 6% deeper in HISS and DD-PBE0. Five of hydrogen's harmonic wavenumbers in crystalline ZnO and In₂O₃ were 5.3% from measured ones in r²SCAN (root mean square, with the stretches' anharmonicity taken out), which just misses our bar of 5%. HSE06's gap of amorphous InGaZnO₄ is 21% under measured ones, and DD-PBE0's and HISS's are 8 to 9% over.", "cell": {"name": "cell 3", "atoms": "In56 Si4 O92", "side_Å": 12.57, "film's_density_g/cm³": 6.66, "defects_per_cm³": "5e+20"}, "table_in_r²SCAN": {"columns": "the O and its metals; and at its lowest minimum, H's distances to that O and to the next in Å, the furthest move of an atom of the film in Å, and the energy. Energies are in eV, over the table's lowest.", "rows": ["60 In4 0.985 1.71 0.3 1.32", "61 In4 1.015 1.65 0.5 1.74", "62 In2Si 1.040 1.47 0.6 1.61", "64 In3 0.995 1.67 0.8 0.32", "65 In4 1.009 1.57 0.5 1.35", "66 In4 0.976 2.28 0.7 1.23", "67 In3 0.997 1.72 0.6 0.62", "68 In3 0.979 1.86 0.7 0.39", "69 In4 0.993 1.81 0.6 0.82", "70 In3 0.987 1.98 0.3 0.06", "71 In3 0.968 2.19 0.2 0.92", "72 In4 1.001 1.62 0.6 0.54", "73 In4 0.975 2.09 0.6 0.83", "74 In4 0.990 1.81 0.6 0.67", "75 In4 0.978 2.00 0.5 1.02", "76 In4 0.982 1.86 0.5 1.26", "77 In3 1.003 1.58 0.7 0.26", "78 In4 0.979 2.19 0.5 0.70", "79 In4 0.994 1.80 0.8 0.95", "80 In3 0.972 1.94 0.3 0.21", "81 In4 1.010 1.60 1.1 1.21", "82 In3 1.037 1.51 0.8 0.42", "83 In2Si 0.968 2.43 0.2 1.92", "84 In4 0.987 1.76 1.0 1.12", "85 In4 1.000 1.64 0.9 1.08", "86 In4 1.026 1.56 0.7 1.04", "88 In4 1.012 1.57 0.4 1.02", "89 In2Si 1.003 1.66 0.3 1.38", "91 In4 0.994 1.70 0.5 0.98", "92 In4 0.968 2.07 1.2 0.98", "93 In3 0.990 1.81 0.7 0.55", "94 In2Si 1.008 1.75 0.6 1.75", "96 In4 0.971 2.17 0.7 0.41", "97 In3 0.977 2.08 0.7 0.43", "98 In4 0.978 1.84 0.7 0.82", "99 In4 0.996 1.69 0.5 0.68", "100 In3 1.012 1.57 0.5 0.75", "101 In3 0.971 2.41 0.2 0.54", "102 In4 0.971 2.08 1.2 1.28", "103 In4 1.004 1.65 0.6 0.76", "104 In3 1.016 1.60 0.2 0.02", "105 In2Si 0.978 2.51 0.3 1.23", "106 In4 1.020 1.57 0.8 0.42", "107 In4 1.032 1.44 0.7 0.59", "108 In4 0.968 2.12 0.8 0.79", "109 In4 0.971 2.03 0.5 0.74", "110 In3 0.979 1.95 0.8 0.27", "111 In3 1.054 1.40 0.7 0.47", "112 In2Si 1.024 1.59 0.6 1.21", "113 In4 1.058 1.46 1.2 0.18", "114 In4 0.972 2.14 0.3 0.92", "115 In3 0.974 1.96 0.6 0.91", "116 In4 1.027 1.54 0.6 0.90", "117 In3 0.974 2.12 0.8 0.89", "118 In4 1.020 1.50 0.8 1.04", "119 In3 1.002 1.57 0.7 0.73", "121 In4 0.997 1.69 0.4 1.54", "123 In4 1.013 1.55 0.8 0.32", "124 In3 1.012 1.61 0.7 0.48", "125 In4 0.973 1.98 0.7 1.05", "126 InSi 1.039 1.51 0.7 0.79", "128 In4 0.985 1.96 0.6 1.32", "129 In2Si 1.055 1.50 0.7 0.85", "130 InSi 1.030 1.55 0.7 0.81", "131 In3 0.990 1.70 0.8 0.07", "132 In3 1.008 1.63 1.1 0.04", "133 In4 0.978 1.86 0.8 1.04", "134 In4 1.005 1.71 0.7 0.52", "135 In4 0.976 1.86 0.8 1.38", "136 In4 0.999 1.64 0.7 1.05", "137 In4 0.974 2.10 1.2 0.37", "138 In4 0.972 2.44 0.7 1.30", "139 In4 0.998 1.54 0.8 1.04", "140 In3 0.970 2.46 0.6 1.04", "141 In3 0.969 2.25 0.5 1.01", "142 In3 1.026 1.53 0.2 0.00", "143 In4 0.978 1.68 0.4 1.09", "144 In2Si 1.022 1.51 0.7 1.44", "145 In4 0.998 1.51 0.7 1.24", "146 In4 0.972 2.30 0.4 0.80", "147 In4 0.976 2.13 0.9 1.03", "148 In3Si 1.068 1.37 1.2 1.19", "149 In2Si 0.972 2.15 1.1 1.77", "150 In4 1.000 1.72 0.9 1.08", "151 In4 0.973 2.35 0.2 1.13"], "mean_eV": 0.87, "standard_deviation_eV": 0.43, "mean_by_metals_eV": {"In3": "0.48 at 24 sites", "In4": "0.95 at 49 sites", "In2Si": "1.46 at 9 sites"}}, "O_on_which_no_minimum_was_kept": {"In2Si": 4, "In4": 3}, "cell's_gap_eV": {"r²SCAN": 1.12, "HSE06": 2.11, "DD-PBE0": 2.82, "HISS": 3.08, "HSE06, relaxed": 2.18}, "lowest_at_charge_+1": [{"site": "O 142 (In3)", "its_metals_in_the_perfect_film_(and_how_many_O_each_has)": "In at 2.09 Å (6 O), In at 2.09 Å (6 O), In at 2.16 Å (6 O)", "hydrogen_is": "a hydroxyl", "hydrogen": [{"nearest_O_Å": 1.026, "next_O_Å": 1.53, "between_those_O_Å": 2.52, "nearest_O's_metals": "In at 2.21 Å (6 O), In at 2.22 Å (6 O), In at 2.26 Å (6 O)", "Bader_charge_e": 0.63}], "H's_wavenumbers_cm⁻¹": [2541, 1184, 1158], "film's_change": {"furthest_move": "O by 0.22 Å"}, "atoms_within_3.5_Å_xyz": "H 0.00 0.00 0.00; O -0.07 0.85 -0.57; O 0.05 -0.93 1.22; In -1.27 0.60 2.12; In 1.46 2.22 0.25; In 0.72 0.21 -2.59; In -2.16 1.24 -1.19; O 1.30 -1.72 -1.82; In 2.10 -1.06 1.76; O -2.86 -0.58 -0.50; In -1.18 -2.66 1.00; O 0.50 2.02 2.37; O 2.81 0.92 1.26; O -2.35 2.07 0.80; O 2.17 1.74 -1.70; O -1.43 0.18 -2.98; O -1.35 -2.87 -1.10", "formation_energy_eV": {"r²SCAN": -1.67, "HSE06": -1.58, "DD-PBE0": -1.27, "HISS": -1.23, "HSE06, relaxed": -1.55}}, {"site": "O 104 (In3)", "its_metals_in_the_perfect_film_(and_how_many_O_each_has)": "In at 2.07 Å (5 O), In at 2.08 Å (6 O), In at 2.14 Å (6 O)", "hydrogen_is": "a hydroxyl", "hydrogen": [{"nearest_O_Å": 1.016, "next_O_Å": 1.6, "between_those_O_Å": 2.54, "nearest_O's_metals": "In at 2.20 Å (6 O), In at 2.21 Å (5 O), In at 2.32 Å (6 O)", "Bader_charge_e": 0.63}], "H's_wavenumbers_cm⁻¹": [2784, 1205, 944], "film's_change": {"furthest_move": "O by 0.19 Å"}, "atoms_within_3.5_Å_xyz": "H 0.00 0.00 0.00; O 0.00 -0.51 0.88; O -0.20 1.34 -0.85; In -1.39 1.11 1.78; In 2.11 -0.62 1.49; In -1.32 -2.27 0.70; O 1.18 -1.28 -2.09; In 0.60 0.69 -2.80; In 1.30 2.64 -0.06; O -2.99 -0.09 -0.83; O -1.48 -2.41 -1.40; In -2.21 1.72 -1.47; O 2.70 1.38 0.97; O 0.38 2.47 2.08; O -2.69 -0.76 1.81; O 2.40 -2.43 0.59", "formation_energy_eV": {"r²SCAN": -1.64, "HSE06": -1.53, "DD-PBE0": -1.22, "HISS": -1.16, "HSE06, relaxed": -1.5}}, {"site": "O 132 (In3)", "its_metals_in_the_perfect_film_(and_how_many_O_each_has)": "In at 2.06 Å (5 O), In at 2.10 Å (6 O), In at 2.19 Å (6 O)", "hydrogen_is": "a hydroxyl", "hydrogen": [{"nearest_O_Å": 1.008, "next_O_Å": 1.63, "between_those_O_Å": 2.64, "nearest_O's_metals": "In at 2.17 Å (5 O), In at 2.21 Å (6 O), In at 2.34 Å (6 O)", "Bader_charge_e": 0.62}], "H's_wavenumbers_cm⁻¹": [2864, 1220, 1098], "film's_change": {"furthest_move": "O by 1.14 Å", "move_over_0.5_Å": "1 O", "bonds_broken": "2 In–O", "bonds_made": "1 In–O"}, "atoms_within_3.5_Å_xyz": "H 0.00 0.00 0.00; O 0.38 0.93 -0.03; O -0.44 -1.57 0.05; O -2.24 0.59 -1.04; In -0.57 1.66 -1.84; O 2.10 -0.51 -1.55; In 2.67 0.51 0.16; In 0.09 1.96 1.90; In -1.56 -1.27 1.93; In 1.21 -2.30 -1.02; O -0.20 0.02 2.85; In -2.23 -2.09 -1.17; O 2.60 -1.70 1.26; O 2.20 1.36 2.18", "formation_energy_eV": {"r²SCAN": -1.62, "HSE06": -1.59, "DD-PBE0": -1.28, "HISS": -1.32, "HSE06, relaxed": -1.56}}, {"site": "O 70 (In3)", "its_metals_in_the_perfect_film_(and_how_many_O_each_has)": "In at 2.12 Å (5 O), In at 2.12 Å (5 O), In at 2.17 Å (6 O)", "hydrogen_is": "a hydroxyl", "hydrogen": [{"nearest_O_Å": 0.987, "next_O_Å": 1.98, "between_those_O_Å": 2.96, "nearest_O's_metals": "In at 2.27 Å (5 O), In at 2.30 Å (5 O), In at 2.33 Å (6 O)", "Bader_charge_e": 0.6}], "H's_wavenumbers_cm⁻¹": [3337, 1039, 943], "film's_change": {"furthest_move": "O by 0.34 Å"}, "atoms_within_3.5_Å_xyz": "H 0.00 0.00 0.00; O 0.40 -0.21 -0.88; O -0.64 0.37 1.83; O -2.13 -1.44 -0.43; In -0.13 1.82 -1.90; O -0.91 2.50 -0.01; In -0.53 -2.19 -1.50; In 2.45 -1.15 -0.38; O 1.76 -1.46 1.57; In 1.37 0.37 2.45; In -1.94 -1.28 1.70; O 3.09 0.85 -0.37", "formation_energy_eV": {"r²SCAN": -1.61, "HSE06": -1.44, "DD-PBE0": -1.13, "HISS": -1.01, "HSE06, relaxed": -1.41}}], "lowest_H⁻_at_charge_−1,_from_160_starts": [{"hydrogen_is": "H on metal", "hydrogen": [{"nearest_O_Å": 2.55, "its_metals": "In at 1.84 Å (4 O), In at 1.97 Å (4 O)", "Bader_charge_e": -0.45}], "H's_wavenumbers_cm⁻¹": [1440, 1078, 713], "film's_change": {"furthest_move": "O by 0.38 Å", "bonds_broken": "1 In–O"}, "atoms_within_3.5_Å_xyz": "H 0.00 0.00 0.00; In -1.58 -0.93 0.13; In 1.61 -1.07 0.42; O -1.59 1.95 0.41; O 1.50 -1.43 -1.63; O 0.64 -1.26 2.33; In 0.43 -0.03 -2.75; In 0.24 2.77 -0.26; O -0.47 1.77 -2.11; O -1.17 -1.34 -2.17; O 1.17 2.09 1.48; O -0.57 -2.81 0.09; O 2.84 0.53 -0.06; O -2.21 -0.79 2.07; In -2.65 1.64 -1.33; In -0.75 -0.08 3.38; O -3.39 -0.31 -0.77", "formation_energy_eV": {"r²SCAN": 0.81, "HSE06": 0.63, "DD-PBE0": 0.31, "HISS": 0.11, "HSE06, relaxed": 0.57}}, {"hydrogen_is": "H on metal", "hydrogen": [{"nearest_O_Å": 2.392, "its_metals": "In at 1.83 Å (4 O), In at 2.17 Å (6 O)", "Bader_charge_e": -0.46}], "H's_wavenumbers_cm⁻¹": [1526, 835, 520], "film's_change": {"furthest_move": "O by 1.10 Å", "move_over_0.5_Å": "2 O and 1 In", "bonds_broken": "3 In–O", "bonds_made": "2 In–O"}, "atoms_within_3.5_Å_xyz": "H 0.00 0.00 0.00; In 0.45 -0.29 1.75; In -1.37 -0.48 -1.61; O 0.83 0.13 -2.24; In 1.81 -1.31 -1.10; O -1.58 0.41 1.99; O 2.34 -0.88 0.94; O -1.79 1.59 -1.20; O -0.04 -2.38 -1.29; O -2.56 -1.59 -0.25; In -1.92 2.20 0.83; O 0.30 -2.51 1.83; In -1.19 -3.17 0.26; O -0.12 2.86 1.86", "formation_energy_eV": {"r²SCAN": 1.38, "HSE06": 1.25, "DD-PBE0": 0.94, "HISS": 0.82, "HSE06, relaxed": 1.21}}], "level_(+1/−1)_with_H⁻_alone_at_−1,_from_the_conduction_edge_eV": {"r²SCAN": 1.24, "HSE06": 1.11, "DD-PBE0": 0.79, "HISS": 0.71, "HSE06, relaxed": 1.06}, "methods_agree_on_its_sign": true, "lowest_hydroxyls_beside_two_trapped_electrons_at_charge_−1,_from_306_starts": [{"hydrogen_is": "a hydroxyl", "hydrogen": [{"nearest_O_Å": 0.982, "next_O_Å": 2.0, "between_those_O_Å": 2.95, "nearest_O's_metals": "In at 2.23 Å (6 O), In at 2.23 Å (6 O), In at 2.31 Å (6 O)", "Bader_charge_e": 0.59}], "trapped_electrons": {"of_the_highest_filled_level": "In with 5 O has 14% (and gains 0.48 e), In with 5 O has 11% (and gains 0.29 e)", "closest_of_those_metals": "In–In at 3.23 Å, against 3.63 in the perfect film"}, "H's_wavenumbers_cm⁻¹": [3415, 962, 928], "film's_change": {"furthest_move": "O by 2.12 Å", "move_over_0.5_Å": "5 O", "bonds_broken": "5 In–O", "bonds_made": "4 In–O"}, "atoms_within_3.5_Å_xyz": "H 0.00 0.00 0.00; O 0.30 0.93 -0.10; O -0.07 -1.92 0.57; O -0.49 -0.89 -2.17; In -0.65 1.54 -2.02; In 2.57 0.54 0.07; In -0.02 2.10 1.78; In -1.60 -1.21 1.89; O -0.34 0.22 2.76; O -2.43 0.77 -1.18; In 0.91 -2.31 -1.43; O 2.33 -0.74 -1.55; In -2.22 -1.78 -1.33; O 2.12 1.50 2.09; O 2.76 -1.41 1.36", "formation_energy_eV": {"r²SCAN": 0.34, "HSE06": 0.24, "DD-PBE0": -0.03, "HISS": 0.16, "HSE06, relaxed": 0.16}, "notes": ["Here, in r²SCAN, HSE06, HISS and relaxed HSE06, the highest filled level lies over the conduction edge or within 0.3 eV of it, so in a larger cell the band may take its electrons.", "The film doesn't go back once this form is undone, but in r²SCAN stays 0.33 eV over where it began, which could hide a gain of its own."]}, {"hydrogen_is": "a hydroxyl", "hydrogen": [{"nearest_O_Å": 0.988, "next_O_Å": 1.76, "between_those_O_Å": 2.7, "nearest_O's_metals": "In at 2.13 Å (5 O), In at 2.19 Å (3 O)", "Bader_charge_e": 0.6}], "trapped_electrons": {"of_the_highest_filled_level": "In with 3 O has 24% (and gains 0.73 e), In with 5 O has 7% (and gains 0.22 e), In with 4 O has 7% (and gains 0.26 e)", "closest_of_those_metals": "In–In at 3.02 Å, against 3.44 in the perfect film"}, "H's_wavenumbers_cm⁻¹": [3238, 1143, 948], "film's_change": {"furthest_move": "O by 3.20 Å", "move_over_0.5_Å": "5 O and 2 In", "bonds_broken": "7 In–O", "bonds_made": "2 In–O"}, "atoms_within_3.5_Å_xyz": "H 0.00 0.00 0.00; O -0.22 -0.69 -0.67; O 0.90 1.33 0.72; O -1.85 1.38 -0.28; In -0.05 2.12 -1.04; In 1.45 -1.95 -0.31; In -1.97 -1.77 0.07; O 0.43 -2.05 1.69; O 2.86 -0.42 -0.65; In -0.95 -0.89 2.77; O -0.78 1.04 -2.87; In 3.08 0.91 0.91; In 0.22 -0.77 -3.35", "formation_energy_eV": {"r²SCAN": 0.65, "HSE06": 0.39, "DD-PBE0": 0.08, "HISS": 0.01, "HSE06, relaxed": 0.36}, "notes": ["The film doesn't go back once this form is undone, but in r²SCAN stays 1.17 eV over where it began, which could hide a gain of its own."]}, {"hydrogen_is": "a hydroxyl", "hydrogen": [{"nearest_O_Å": 1.035, "next_O_Å": 1.42, "between_those_O_Å": 2.45, "nearest_O's_metals": "In at 2.23 Å (4 O), In at 2.29 Å (6 O), In at 2.32 Å (5 O)", "Bader_charge_e": 0.63}], "trapped_electrons": {"of_the_highest_filled_level": "In with 4 O has 26% (and gains 0.75 e), In with 4 O has 13% (and gains 0.29 e)", "closest_of_those_metals": "In–In at 2.95 Å, against 3.45 in the perfect film"}, "H's_wavenumbers_cm⁻¹": [2374, 1338, 1142], "film's_change": {"furthest_move": "O by 1.41 Å", "move_over_0.5_Å": "2 O and 1 In", "bonds_broken": "2 In–O", "bonds_made": "2 In–O"}, "atoms_within_3.5_Å_xyz": "H 0.00 0.00 0.00; O -0.50 0.79 -0.45; O 0.70 -1.00 0.71; Si 0.39 -0.61 2.24; In -1.10 -0.57 -2.20; In 1.10 2.38 0.07; O -1.02 0.20 2.42; In -2.33 1.11 0.77; O 2.65 0.98 0.02; O -0.32 -2.49 -1.66; In 1.28 -2.77 -0.19; O 0.68 0.44 -2.95; In 2.52 0.39 -1.94; O 1.58 0.36 2.77; O -2.81 -1.22 -0.97; O -2.03 -2.34 1.21", "formation_energy_eV": {"r²SCAN": 0.66, "HSE06": 0.39, "DD-PBE0": 0.09, "HISS": 0.04, "HSE06, relaxed": 0.35}, "notes": ["Here, in r²SCAN, the highest filled level lies over the conduction edge or within 0.3 eV of it, so in a larger cell the band may take its electrons.", "The film doesn't go back once this form is undone, but in r²SCAN stays 0.08 eV over where it began, which could hide a gain of its own."]}], "that_level_with_the_lower_of_H⁻_and_a_hydroxyl_beside_two_trapped_electrons_eV": {"r²SCAN": 1.01, "HSE06": 0.91, "DD-PBE0": 0.63, "HISS": 0.66, "HSE06, relaxed": 0.86}, "methods_agree_on_that_one's_sign": true, "note_on_it": "In r²SCAN, HSE06 and relaxed HSE06 it rests on a shallow trap, whose electrons the band may take in a larger cell.", "notes": ["The defect was undone at 64 minima of charge +1, and the film gained under 0.05 eV at each."], "run_times": ["rough r²SCAN relaxations of a search, in our DFT code, 156 runs (152 to 153 atoms): 63 to 3,048 s each on 4 vCPUs (AMD EPYC, Intel Xeon).", "r²SCAN single points at the search's sites, with the search for lower states, in our DFT code, 5 runs (153 atoms): 15 to 95 s each on one H100.", "r²SCAN relaxation and single point, in our DFT code, 17 runs (152 to 153 atoms): 167 to 732 s each on 8 vCPUs (AMD EPYC, Intel Xeon).", "single points in HSE06, DD-PBE0, HISS, with the search for lower states, in our DFT code, 27 runs (153 atoms): 36 to 58 s each on one H100.", "HSE06 relaxation and single point, in our DFT code, 13 runs (153 atoms): 21 to 27 s each on one H100.", "single points in HSE06, DD-PBE0, HISS, with the search for lower states, in our DFT code (152 atoms): 2,003 s on 16 vCPUs (Intel Xeon).", "HSE06 relaxation and single point, in our DFT code (152 atoms): 930 s on 16 vCPUs (Intel Xeon).", "single points in r²SCAN, HSE06, DD-PBE0, HISS, with the search for lower states, in our DFT code (152 atoms): 110 s on one H100.", "single points in HSE06, with the search for lower states, in our DFT code (152 atoms): 41 s on one H100.", "the whole cell's rough r²SCAN force constants, by finite differences, in our DFT code, 20 runs (153 atoms): 99 to 141 s each on one H100.", "r²SCAN saddle search and single point, in our DFT code, 14 runs (153 atoms): 178 to 668 s each on 8 vCPUs (AMD EPYC, Intel Xeon).", "HSE06 saddle search and single point, in our DFT code, 14 runs (153 atoms): 26 to 55 s each on one H100.", "the molecule H₂ in each method, in our DFT code (2 atoms): 55 s on one H200.", "r²SCAN force constants by finite differences, in our DFT code, 11 runs (153 atoms): 249 to 1,129 s each on 8 vCPUs (AMD EPYC, Intel Xeon)."]}